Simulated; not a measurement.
{"formula": "NiIrSe4", "space_group": "C2/m", "property": "magnetic ground state among collinear orders", "method": {"name": "r²SCAN+rVV10", "program": "dft", "known_error": "On metals of V to Ni other than oxides and halides in our tests, it told rightly whether a magnet has a net moment or is an antiferromagnet in 82 of 96, made strong magnets' net moments 14% too large on average, and gave moments to 13 of 22 that have no magnetic order. Its competing phases and elements may have used any of our builds. Put on one zero, their energies agreed within 0.13 meV per atom in nine of ten, but about one magnetic run in fifty ended in another state."}, "notes": ["The values leave out spin–orbit coupling."], "structure": {"cell": {"a": 11.828, "b": 3.63, "c": 6.268, "beta": 121.74}, "sites": [["Ni", "2a", 0, 0, 0], ["Ir", "2d", 0, 0.5, 0.5], ["Se", "4i", 0.1265, 0, 0.7981], ["Se", "4i", 0.3785, 0, 0.7217]], "relaxed_in": "r²SCAN+rVV10", "starting_structure": "a calculated one from the Alexandria database"}, "values": {"magnetic_order": "none", "kind_of_order_is_decided_in_this_method": true, "net_moment_μB_per_formula_unit": 0.0}, "ground_state": {"method": "r²SCAN+rVV10", "program": "dft", "energy_above_hull_meV_per_atom": 39}, "notes_on_the_results": {"notes": ["No lower state came from starting with parallel or opposed spins."]}}